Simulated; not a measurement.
{"formula": "Tl2ZrS3", "space_group": "P2_1/m", "property": "lattice thermal conductivity", "of": {"temperature_K": 600}, "method": {"name": "the phonons' Boltzmann equation with three-phonon, four-phonon and isotope scattering, and wave-like tunnelling between branches, on forces from r²SCAN+rVV10", "program": "The DFT code, phono3py 4.13 and FourPhonon 1.3, with our own scripts for the force constants", "known_error": "In our tests near 300 K, some in PBEsol, crystals that were too anharmonic for this method or had imaginary modes came out at 0.3 to 4 times the measured value."}, "notes": ["An element's sites are numbered in the order in which the structure lists them.", "Wavevectors q are in the reciprocal axes of the conventional cell.", "The vibrations are calculated without spin–orbit coupling, which can shift them with such heavy atoms.", "The remaining notes are on the crystal's structure and ground state.", "Without spin–orbit coupling, a narrow gap in r²SCAN+rVV10 of a compound of Sb, Te, Hg or Tl can be too wide as well as too narrow."], "caution": "Some of these results are doubtful; see the notes after them.", "structure": {"cell": {"a": 7.897, "b": 3.77, "c": 10.273, "beta": 97.35}, "sites": [["Tl", "2e", 0.0628, 0.25, 0.1609], ["Tl", "2e", 0.7508, 0.25, 0.5032], ["Zr", "2e", 0.4118, 0.25, 0.8353], ["S", "2e", 0.1358, 0.25, 0.6916], ["S", "2e", 0.456, 0.25, 0.2873], ["S", "2e", 0.6896, 0.25, 0.0154]], "relaxed_in": "r²SCAN+rVV10", "starting_structure": "a measured one from the Crystallography Open Database"}, "values": {"conductivity_W_per_m_K": null}, "ground_state": {"method": "r²SCAN+rVV10", "program": "dft", "energy_above_hull_meV_per_atom": 0, "magnetic_order": "none"}, "notes_on_the_results": {"notes": ["The conductivity isn't settled, since at 600 K the calculated widths of its phonons are on average 10.1% of their frequencies, and we trust this perturbation theory only up to 8%. The fitted force constants give no imaginary phonon.", "The solution itself came to 0.56 W/(m K), as a mean over directions. That and the figures below may be far off, and count as no values. In our tests, crystals that were too anharmonic mostly came out at 0.4 to 0.9 times their measured conductivities, but CuI at 4 times. The force constants were fitted to the forces in 118 randomly displaced supercells, with Born charges found by perturbation theory with r²SCAN.", "By direction, the solution came to 0.39 W/(m K) along a, 0.94 along b and 0.36 along c, and its principal values are 0.34, 0.41 and 0.94. The lowest lies 27° from c.", "The heat capacity is 1.61 MJ/(m³ K). In displacements as large as classical thermal motion's, the cubic forces are 30% of the harmonic ones. The strongest bonds set that figure, which says little of a loosely held atom. Over all the modes, most of which carry little heat, the phonons' widths are on average 10.1% of their frequencies. Four-phonon collisions make 24% of the scattering of those that carry the heat.", "Half of the heat is carried by phonons below 31 cm⁻¹, and nine tenths below 198, in a spectrum that reaches 342. Half is carried by free paths of over 2.4 nm, in modes that hold 3.0% of the heat capacity. Half is carried by phonons that are faster than 1.6 km/s, and half by those that live longer than 3.3 ps. These medians follow whichever modes still carry the heat, so more scattering can raise them. Those figures are of the mean over directions. In the worst one, half of the heat is carried by modes that hold 0.26% of the heat capacity, and the carriers' velocities have a median component that way of 1.1 km/s, and their lifetimes a median of 6.4 ps. In the best, those are 2.4%, 1.5 km/s and 0.84 ps.", "By frequency, in steps of 50 cm⁻¹ from zero, the shares of the heat are 58, 12, 13, 6, 5 and 4%, with 1% above 300. By branch, counted from the lowest at each wavevector, the first 6 carry 18, 18, 15, 2, 1 and 1%, and the other 30 together 44%.", "These are the 8 modes with the largest shares of the heat on this mesh of 833 wavevectors, each with its number of equivalent wavevectors, its frequency, speed and lifetime, and their joint share: branch 3 at q = (0, 1/17, 0), ×2, 18 cm⁻¹, 3.0 km/s, 19 ps, 2.9%; branch 3 at q = (0, 0, 1/7), ×2, 12 cm⁻¹, 2.6 km/s, 20 ps, 1.9%; branch 3 at q = (0, 1/17, 1/7), ×4, 21 cm⁻¹, 2.7 km/s, 9.2 ps, 1.8%; branch 2 at q = (0, 1/17, 1/7), ×4, 12 cm⁻¹, 2.0 km/s, 15 ps, 1.7%; branch 1 at q = (1/7, 1/17, 0), ×4, 13 cm⁻¹, 1.6 km/s, 17 ps, 1.3%; branch 2 at q = (1/7, 1/17, 1/7), ×4, 18 cm⁻¹, 2.2 km/s, 9.9 ps, 1.2%; branch 3 at q = (1/7, 0, 0), ×2, 19 cm⁻¹, 2.9 km/s, 7.3 ps, 1.2%; branch 1 at q = (0, 1/17, 0), ×2, 6 cm⁻¹, 1.2 km/s, 41 ps, 1.0%. The modes nearest Γ also stand for the longer waves that the mesh misses, so their shares, and those of the lowest frequencies, depend on the mesh. The four-phonon rates are sampled at random, so the lifetime and share of a mode that is scattered mostly that way can be far off.", "It would be 28% higher without four-phonon scattering, the same with one isotope of each element, and 1% lower by relaxation times, which treat every collision as resisting the flow. Tunnelling between modes gives 35% of it, or 0.20 W/(m K), which is left out of the shares of the heat above. Our own correction for the longest sound waves, which phono3py's mesh samples poorly, gives 6% of the conductivity. In grains of 100 nm, whose walls scatter every phonon, it is 0.53 W/(m K), or 95% as much. That includes 0.20 W/(m K) of tunnelling, which was calculated again with the walls' scattering added to the modes' widths. Of the heat in those grains, tunnelling aside, half is carried below 37 cm⁻¹ and nine tenths below 208, and the lowest three branches carry 47%. With tunnelling, the conductivity within such a grain is 0.37 W/(m K) along a, 0.89 along b and 0.33 along c. Tunnelling isn't calculated again for the mean values without four-phonon scattering and with one isotope of each element, but is held at 0.20 W/(m K).", "By the fitted force constants, the lowest optical mode at Γ is 31 cm⁻¹, moving the atoms mostly along b, with 97% of its kinetic energy on Tl (50% on Tl2 and 47% on Tl1); and the lowest mode of the waves that double the cell, at q = (1/2, 0, 0), is 21 cm⁻¹, moving the atoms mostly along b, with 73% of its kinetic energy on Tl (56% on Tl2 and 17% on Tl1), 14% on S and 13% on Zr. Under 40 cm⁻¹ the fit can be off by tens of cm⁻¹, and can hide a weak instability. A mode can be low because its atoms are heavy, so these shares needn't show which atom is held most loosely.", "At 600 K its phonons are strongly damped. Heat then also shifts their frequencies, which is left out, and can change the value by a third or more.", "A separate calculation of its harmonic spectrum, by frozen waves, found no imaginary mode at its own wavevectors."]}, "run_times": {"this_property": ["Drawing of randomly displaced supercells: 2 s on 4 vCPUs (AMD EPYC).", "r²SCAN+rVV10 single point, 122 runs: from 7 s (36 atoms, 2×2×2 k-mesh) to 31 s (60 atoms, 18 k-points) on 16 vCPUs (AMD EPYC), summing to 29 min.", "r²SCAN DFPT permittivity and Born charges with their ground state (12 atoms, 72 k-points, further k-points of its own for the field's response): 56 s on 16 vCPUs (AMD EPYC).", "phono3py and FourPhonon, phonon Boltzmann transport with three-phonon scattering and randomly sampled four-phonon processes, after a fit of force constants to given forces (12 atoms, 833 three-phonon q-points): 6.5 min on 16 vCPUs (AMD EPYC).", "Together these used 9.6 vCPU-hours."]}}